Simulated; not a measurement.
{"formula": "(NH4)2NbCl6", "space_group": "Fm-3m", "property": "band gap", "method": {"name": "HSE06, without phonons or spin–orbit coupling", "program": "dft", "known_error": "In our one test on a magnet of a 4d or 5d metal HSE06's gap was about 2 eV wider than the measured one, and in 44 magnetic insulators of 3d metals it missed by 0.7 eV on average."}, "notes": ["The least direct gap is taken within one spin.", "HSE06's band edges were sought on its k-mesh, at points where the ground state's bands lie at or near their edges, and where its own levels pointed to a narrower gap. So a place that symmetry doesn't fix is usually taken from those bands, and is only rough.", "An atomic sphere holds only a third to three quarters of a 4d or 5d ion's spin.", "Coordinates of k are in the reciprocal axes of the conventional cell.", "The remaining notes are on the crystal's structure and ground state.", "r²SCAN+rVV10 can choose the wrong magnetic order, or give one to a crystal that really has none."], "caution": "The crystal's structure or ground state is in some doubt; see the notes after the results.", "structure": {"cell": {"a": 9.859}, "sites": [["N", "8c", 0.25, 0.25, 0.25], ["H", "32f", 0.3101, 0.3101, 0.3101], ["Nb", "4a", 0, 0, 0], ["Cl", "24e", 0.2453, 0, 0]], "relaxed_in": "r²SCAN+rVV10", "starting_structure": "a calculated one, made by putting other elements into a structure from the Materials Project or the Crystallography Open Database and relaxing it with the learned potential PET-OMat"}, "values": {"band_gap_eV": 1.44, "gap_type": "indirect", "valence_top_at": "near k = (0.94, 0.5, 0.06)", "conduction_bottom_at": "Γ", "least_direct_gap_eV": 1.65, "least_direct_gap_at": "near k = (0.69, 0.18, 0.18)", "sizes_of_the_largest_moments_within_atomic_spheres_μB": {"Nb": 0.64}}, "ground_state": {"method": "r²SCAN+rVV10", "program": "dft", "energy_above_hull_meV_per_atom": 0, "band_gap_eV": 0.27, "magnetic_order": "ferromagnetic"}, "notes_on_the_results": {"notes": ["Both edges belong to the majority spin.", "The remaining notes are on the crystal's structure and ground state.", "A distortion to a lower symmetry strains the crystal by up to 1.1% and shifts atoms by up to 0.03 Å, which is averaged out in the structure that is given."]}, "run_times": {"this_property": ["HSE06 single point with band energies, 2 runs (17 atoms, 3×3×3 k-mesh, spin-polarised): 26 s (bands at 5 k-points) and 37 s (bands at 10 k-points) on 16 vCPUs (Intel Xeon)."]}}